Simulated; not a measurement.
{"formula": "MgAlTiS4", "space_group": "Imma", "property": "phonon spectrum", "method": {"name": "harmonic phonons by finite displacements in r²SCAN", "program": "Our DFT code for the forces and phonopy 4.13 for the interpolation, with our own scripts for the force constants and sums", "known_error": "In our tests of r²SCAN, 11 of 136 crystals with a measured structure had an imaginary mode, and in 7 crystals whose lowest mode was at 20i to 73i cm⁻¹, VASP's lay within 9 cm⁻¹ of it."}, "notes": ["The force constants are from frozen waves at 5 distinct wavevectors, on a superlattice that is at least 14 Å across.", "The electrons are smeared by 0.15 eV, which weakens any anomaly that comes from the Fermi surface.", "The zone's boundary is listed only where a wave doubles the cell.", "The k-points can move a metal's low modes far: in our tests a denser mesh raised one by half in one metal, and made a large imaginary one real in another.", "The spectrum is that of this magnetic state, and weak moments that the real metal lacks could hide an instability.", "The dispersion's lines are in the reciprocal axes of the conventional cell, and run from Γ up to the wave that doubles the primitive cell. A point with * is interpolated, which is least sure for the lowest branches, and can make a real mode imaginary.", "A negative frequency is an imaginary one.", "Wavevectors q are in the reciprocal axes of the conventional cell.", "The remaining notes are on the crystal's structure and ground state.", "r²SCAN can choose the wrong magnetic order, or give one to a crystal that really has none."], "caution": "Some of these results are doubtful; see the notes after them.", "structure": {"cell": {"a": 7.211, "b": 7.231, "c": 10.476}, "sites": [["Mg", "4e", 0, 0.25, 0.6233], ["Al", "4a", 0, 0, 0], ["Ti", "4c", 0.25, 0.25, 0.25], ["S", "8h", 0, 0.0132, 0.2331], ["S", "8i", 0.226, 0.25, 0.0108]], "relaxed_in": "r²SCAN", "starting_structure": "a calculated one from the Materials Project"}, "values": {"has_imaginary_modes": true, "most_imaginary_frequency_cm-1": -88, "most_imaginary_at": "q = (0, 0, 1)", "highest_frequency_cm-1": 418, "optical_frequencies_at_gamma_cm-1": [122, 123, 125, 127, 138, 142, 143, 146, 166, 171, 172, 179, 210, 216, 219, 222, 223, 260, 267, 270, 278, 281, 287, 288, 289, 291, 292, 319, 331, 348, 350, 369, 372, 377, 381, 384, 384, 395, 397], "frequencies_at_zone_boundary_cm-1": {"q = (0, 0, 1)": [-88, 90, 101, 109, 125, 136, 139, 153, 154, 154, 170, 176, 193, 198, 215, 218, 219, 219, 220, 224, 242, 250, 259, 261, 264, 272, 272, 275, 276, 279, 317, 335, 341, 345, 360, 364, 366, 369, 374, 376, 412, 414], "q = (1/2, 0, 1/2)": [-62, 74, 101, 101, 119, 142, 148, 155, 156, 158, 169, 172, 189, 194, 205, 214, 229, 229, 231, 250, 251, 255, 259, 262, 275, 279, 282, 283, 285, 286, 295, 298, 327, 346, 366, 366, 368, 373, 377, 402, 413, 418], "q = (0, 1/2, 1/2)": [67, 68, 96, 111, 117, 142, 143, 153, 156, 168, 177, 178, 190, 192, 208, 209, 216, 218, 224, 245, 246, 259, 266, 270, 275, 279, 281, 284, 290, 293, 312, 313, 315, 340, 369, 370, 370, 373, 374, 399, 409, 410], "q = (1/2, 1/2, 0)": [92, 92, 108, 108, 138, 138, 148, 148, 167, 167, 175, 175, 198, 198, 216, 216, 221, 221, 241, 241, 247, 247, 261, 261, 272, 272, 273, 273, 291, 291, 321, 321, 344, 344, 360, 360, 366, 366, 377, 377, 408, 408]}, "dispersion_cm-1": {"(ζ, 0, 0)": {"ζ = 0": [0, 0, 0, 122, 123, 125, 127, 138, 142, 143, 146, 166, 171, 172, 179, 210, 216, 219, 222, 223, 260, 267, 270, 278, 281, 287, 288, 289, 291, 292, 319, 331, 348, 350, 369, 372, 377, 381, 384, 384, 395, 397], "ζ = 1/2*": [-48, 96, 107, 118, 121, 134, 138, 148, 149, 166, 167, 178, 184, 188, 214, 215, 227, 228, 232, 246, 246, 246, 252, 268, 271, 275, 280, 283, 284, 285, 300, 313, 335, 341, 366, 367, 371, 374, 380, 403, 407, 411], "ζ = 11/12*": [-88, 93, 101, 110, 126, 135, 140, 147, 154, 161, 171, 176, 192, 200, 214, 214, 218, 219, 225, 226, 242, 250, 256, 259, 265, 271, 272, 276, 278, 280, 316, 333, 341, 342, 364, 366, 366, 369, 374, 377, 412, 414], "ζ = 1": [-88, 90, 101, 109, 125, 136, 139, 153, 154, 154, 170, 176, 193, 198, 215, 218, 219, 219, 220, 224, 242, 250, 259, 261, 264, 272, 272, 275, 276, 279, 317, 335, 341, 345, 360, 364, 366, 369, 374, 376, 412, 414]}, "(0, ζ, 0)": {"ζ = 0": [0, 0, 0, 122, 123, 125, 127, 138, 142, 143, 146, 166, 171, 172, 179, 210, 216, 219, 222, 223, 260, 267, 270, 278, 281, 287, 288, 289, 291, 292, 319, 331, 348, 350, 369, 372, 377, 381, 384, 384, 395, 397], "ζ = 1/2*": [50, 80, 113, 114, 124, 136, 144, 151, 156, 161, 175, 176, 182, 191, 214, 214, 216, 224, 227, 231, 240, 252, 267, 272, 274, 276, 283, 286, 294, 300, 304, 304, 326, 346, 372, 372, 373, 376, 381, 397, 401, 404], "ζ = 1": [-88, 90, 101, 109, 125, 136, 139, 153, 154, 154, 170, 176, 193, 198, 215, 218, 219, 219, 220, 224, 242, 250, 259, 261, 264, 272, 272, 275, 276, 279, 317, 335, 341, 345, 360, 364, 366, 369, 374, 376, 412, 414]}, "(0, 0, ζ)": {"ζ = 0": [0, 0, 0, 122, 123, 125, 127, 138, 142, 143, 146, 166, 171, 172, 179, 210, 216, 219, 222, 223, 260, 267, 270, 278, 281, 287, 288, 289, 291, 292, 319, 331, 348, 350, 369, 372, 377, 381, 384, 384, 395, 397], "ζ = 1/2*": [-39, 57, 96, 107, 117, 122, 135, 136, 145, 146, 162, 169, 170, 171, 206, 214, 215, 220, 235, 236, 256, 262, 264, 266, 270, 281, 282, 284, 284, 294, 314, 323, 329, 348, 365, 369, 373, 376, 386, 386, 402, 403], "ζ = 1": [-88, 90, 101, 109, 125, 136, 139, 153, 154, 154, 170, 176, 193, 198, 215, 218, 219, 219, 220, 224, 242, 250, 259, 261, 264, 272, 272, 275, 276, 279, 317, 335, 341, 345, 360, 364, 366, 369, 374, 376, 412, 414]}}, "density_of_states": {"bin_width_cm-1": 25, "percent_of_modes": [0, 1, 2, 2, 6, 8, 8, 6, 9, 8, 11, 11, 5, 5, 8, 6, 5], "percent_imaginary": 0.7}, "mean_frequency_cm-1": null, "zero_point_energy_meV_per_atom": null, "vibrational_entropy_J_per_K_mol_atoms": null, "isochoric_heat_capacity_J_per_K_mol_atoms": null}, "ground_state": {"method": "r²SCAN", "program": "our DFT code", "energy_above_hull_meV_per_atom": 63, "magnetic_order": "antiferromagnetic"}, "notes_on_the_results": {"notes": ["The imaginary modes weren't calculated again with more k-points, although too few can make one where the bands are steep.", "There are imaginary modes at 2 of the 5 wavevectors that were calculated. The lowest calculated mode is 88i cm⁻¹ at the zone-boundary point q = (0, 0, 1). It has 79% of its kinetic energy on S and 18% on Al. S moves furthest. So in r²SCAN the crystal would distort at 0 K, but that functional can invent such a mode in a magnetic metal. In our test it gave a stable ferromagnet (hcp Co) a mode of about 250i cm⁻¹ in two codes, where PBEsol has a real one at 266 cm⁻¹.", "The sums over the modes don't count as values, since they need every mode to be real. With every imaginary mode, which is 0.7% of all, taken as a real one of the same size, the sums over the zone give a mean frequency of 246 cm⁻¹, a zero-point energy of 45.8 meV per atom, and at 298 K an entropy of 24.6 and a heat capacity of 21.9 J/(K·mol of atoms). The lowest gap in the spectrum runs from 350 to 357 cm⁻¹.", "It's calculated as a metal, without LO–TO splitting, so if the real crystal has a gap, the top of each band of modes may be too low.", "The forces are those of its calculated antiferromagnetic order at 0 K.", "The remaining notes are on the crystal's structure and ground state.", "Calculated moments can open a gap as narrow as this crystal's in one that is really a metal, as r²SCAN's do in TaSe₂, though a real gap may also be wider."]}, "run_times": {"this_property": ["Our DFT code, r²SCAN single point, 66 runs (spin-polarised): from 22 s (14 atoms, 6×6×6 k-mesh) to 6.3 min (28 atoms, 108 k-points) on 16 vCPUs, summing to 2.1 h.", "phonopy, phonon spectrum and thermal properties from given force constants (14 atoms): 2 s on 4 vCPUs (AMD EPYC).", "phonopy, phonon density of states from given force constants (14 atoms): 2 s on 4 vCPUs (AMD EPYC).", "phonopy, phonon dispersion from given force constants (14 atoms): 1 s on 4 vCPUs (Intel Xeon).", "Together these used 34 vCPU-hours."]}}